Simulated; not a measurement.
{"material": "amorphous Al₀.₉Y₀.₁O₁.₅ on monolayer MoS₂", "family": "amorphous insulators on monolayer channels", "design": {"channel": "MoS2", "host": "Al", "guest": "Y", "share": 0.1, "nitrogen": 0}, "what": "one periodic stack of amorphous Al₀.₉Y₀.₁O₁.₅ and monolayer MoS₂, with two interfaces", "formula": "Al47Mo12Y5H8O82S24", "method": "A stack is periodic, with one perfect trigonal prismatic sheet of 12 formula units between the two faces of a film of the insulator. The film was melted and quenched alone by the learned potential PET-MAD, with every mass set to 25 u, and four hydrogens on each face, which extra anions balance (two H₂O in an oxide). Restraints kept it within 21 Å, the anions apart, and each hydrogen on an anion near its face. That potential, with D3's dispersion, laid the sheet on the film and set the stack's height. Then r²SCAN+rVV10 relaxed its atoms for up to about eight steps at Γ, and r²SCAN at one other k-point lined up the sheet and the film's middle by the potentials at their atoms. The insulator's edges are medians over 6 cells of the glass alone, which PET-MAD quenched and r²SCAN relaxed. They are from PBE0 with 1/ε∞ of exact exchange, in one snapshot of PET-MAD's zero-point and 300 K vibrations. The sheet is cut from the 2H crystal, as r²SCAN+rVV10 relaxes that. Its edges are the free sheet's in HSE06, each moved as spin–orbit coupling moves r²SCAN's. The code is our DFT code, but for the crystal, the spin–orbit shifts and the glass's ε∞, which are VASP's.", "check_against_measurements": {"summary": "This method failed its check, against 20 barriers for holes by photoemission on MoS₂ and WS₂ of one or more layers. A change of insulator was 1.31 eV off (root mean square), where 0.5 was allowed and predicting no change gives 1.28. The values were 1.0 eV off, and the worst, one each of TiO₂ and ZnO, 2.5 eV. Three changes of channel on silica were 0.95 eV off, against 0.57. Six conduction edges by internal photoemission were from 0.4 eV too low to 1.4 eV too high. These figures are from before hydrogen was tethered to the anions in the melt. The channel's gap, which the barrier for electrons subtracts, is unchecked, as are the density, the permittivity and the bonds.", "properties": {}}, "caveats": ["The barriers rest on the dipoles of the film's faces, which the potential and the assumed amount of hydrogen set, and the standard errors leave that out. The potential feels no long-range field, and nothing keeps a film unpolarised. So a stack's barriers are for the film's middle, between faces whose own can differ by 2 eV. An insulator that is grown on a sheet may meet it quite differently, and its screening of the sheet's gap isn't included.", "A stack has a gap if r²SCAN gives it over 0.3 eV at its one k-point. The others are averaged in, and the mean is unsound if they are the majority.", "By our own rule, a cell is partly crystallised if its cations' strongest Bragg peak is over half a perfect crystal's. Glassy ones have 0.15 to 0.4 of it, and some lie between.", "The hybrid's gaps of these glasses can miss those of real films by about 2 eV either way. Silica's is 9.9 eV against a measured 8.9 (Afanas'ev and Stesmans, 2000).", "The quick quench leaves defects in some films, such as molecules of water, or silicon with under four anions."], "against_photoemission": "This very pair wasn't compared. In the check's Al₂O₃ on monolayer MoS₂, the insulator's conduction edge over the channel's valence edge is 0.31 eV above one group's measured value, and the barrier for holes is 0.61 eV below one group's measured value. In the check's Al₂O₃ on multilayer MoS₂, the barrier for holes is within 0.1 eV of the median of 2 series of measurements (whose values span 0.0 eV). This design may miss by another amount.", "this_stack": {"electron_barrier_ev": 1.753, "hole_barrier_ev": 3.211, "r2scan_gap_at_one_k_point_ev": 2.105}, "mean_of_all_stacks": {"electron_barrier_ev": 2.237, "hole_barrier_ev": 2.722, "percent_with_a_gap": 100.0}, "partly_crystallised": false, "strongest_bragg_peak_of_the_cations": 0.265, "closest_pair_across_without_hydrogen": {"atoms": "S–O", "angstrom": 2.92}, "hydrogens_on_no_anion": 0, "oxygens_with_two_or_more_hydrogens": 0, "quench_ps": 14.7, "structure_from_learned_potential": {"lattice_angstrom": [[11.0, 0.0, 0.0], [-5.5, 9.526, 0.0], [0.0, 0.0, 25.678]], "sites_fractional": [["Mo", 0.1673, 0.6522, 0.067], ["S", 0.8338, 0.3185, 0.0067], ["S", 0.8339, 0.3186, 0.1277], ["Mo", 0.3347, 0.986, 0.0673], ["S", 0.0005, 0.6523, 0.0067], ["S", 0.0006, 0.6517, 0.1279], ["Mo", 0.1674, 0.1511, 0.0671], ["S", 0.835, 0.8196, 0.0069], ["S", 0.8337, 0.8185, 0.1283], ["Mo", 0.3344, 0.4843, 0.0662], ["S", 0.9992, 0.1495, 0.0074], ["S", 0.0009, 0.1519, 0.1281], ["Mo", 0.5014, 0.8195, 0.0668], ["S", 0.1667, 0.485, 0.0063], ["S", 0.1678, 0.4845, 0.1267], ["Mo", 0.5013, 0.3183, 0.0667], ["S", 0.1682, 0.9849, 0.0072], ["S", 0.1682, 0.986, 0.1282], ["Mo", 0.6698, 0.6527, 0.0668], ["S", 0.3339, 0.3174, 0.0059], ["S", 0.3343, 0.318, 0.1265], ["Mo", 0.8332, 0.9841, 0.0678], ["S", 0.5024, 0.6528, 0.0061], ["S", 0.5027, 0.6516, 0.126], ["Mo", 0.6674, 0.1517, 0.0672], ["S", 0.3338, 0.819, 0.0066], ["S", 0.3342, 0.8197, 0.1274], ["Mo", 0.8342, 0.4853, 0.0672], ["S", 0.5011, 0.1514, 0.0065], ["S", 0.5012, 0.1525, 0.1277], ["Mo", 0.0004, 0.8187, 0.0676], ["S", 0.669, 0.4861, 0.0063], ["S", 0.6678, 0.4855, 0.1275], ["Mo", 0.9999, 0.3174, 0.067], ["S", 0.6686, 0.9859, 0.0067], ["S", 0.6666, 0.9854, 0.1279], ["O", 0.4135, 0.2706, 0.5752], ["Al", 0.7595, 0.7788, 0.6951], ["Al", 0.9754, 0.8317, 0.2996], ["Al", 0.3309, 0.5339, 0.6445], ["O", 0.6413, 0.7121, 0.524], ["O", 0.5052, 0.0891, 0.3362], ["O", 0.1519, 0.223, 0.5189], ["Al", 0.9997, 0.4333, 0.3029], ["O", 0.496, 0.7551, 0.4555], ["O", 0.0263, 0.9557, 0.4546], ["Al", 0.1596, 0.1962, 0.6447], ["O", 0.7573, 0.1952, 0.3944], ["O", 0.5609, 0.5768, 0.4188], ["Al", 0.3113, 0.2732, 0.7629], ["O", 0.8, 0.3476, 0.3002], ["Al", 0.4974, 0.8208, 0.7318], ["Al", 0.1688, 0.7301, 0.3195], ["Al", 0.2743, 0.468, 0.2483], ["O", 0.2692, 0.279, 0.3265], ["O", 0.7652, 0.7907, 0.8387], ["Al", 0.1221, 0.865, 0.4155], ["O", 0.4263, 0.7127, 0.7891], ["Al", 0.4305, 0.9254, 0.5015], ["Al", 0.3572, 0.0129, 0.7252], ["Al", 0.3472, 0.9919, 0.2888], ["O", 0.347, 0.1366, 0.7632], ["O", 0.776, 0.8071, 0.6268], ["O", 0.7247, 0.3539, 0.751], ["Al", 0.6256, 0.4344, 0.7324], ["O", 0.2416, 0.8034, 0.3861], ["O", 0.1659, 0.0515, 0.6143], ["O", 0.6406, 0.2569, 0.5988], ["O", 0.4179, 0.0242, 0.5544], ["O", 0.4885, 0.5722, 0.6144], ["O", 0.9707, 0.0902, 0.6389], ["Al", 0.9221, 0.5536, 0.4096], ["O", 0.1769, 0.2188, 0.7113], ["Al", 0.3038, 0.3343, 0.5522], ["O", 0.3108, 0.5452, 0.3118], ["O", 0.6725, 0.8454, 0.7315], ["O", 0.9815, 0.2133, 0.4501], ["O", 0.355, 0.4689, 0.5071], ["O", 0.2401, 0.3101, 0.4173], ["O", 0.9992, 0.0747, 0.3703], ["O", 0.0181, 0.5707, 0.3513], ["Al", 0.5888, 0.4466, 0.389], ["Al", 0.4988, 0.6065, 0.4792], ["O", 0.0444, 0.3414, 0.3504], ["O", 0.5629, 0.3548, 0.6738], ["O", 0.4853, 0.4309, 0.7674], ["Al", 0.8975, 0.5979, 0.6005], ["O", 0.0918, 0.4643, 0.4993], ["O", 0.0804, 0.3667, 0.2494], ["Al", 0.5796, 0.3729, 0.6073], ["Al", 0.2347, 0.4207, 0.3631], ["O", 0.7003, 0.0675, 0.618], ["Al", 0.6525, 0.6667, 0.5883], ["O", 0.7374, 0.2167, 0.5133], ["O", 0.5565, 0.2868, 0.4194], ["Al", 0.763, 0.9169, 0.2937], ["O", 0.9818, 0.8177, 0.3697], ["O", 0.8478, 0.6436, 0.2765], ["Al", 0.9809, 0.9173, 0.6345], ["O", 0.0914, 0.5985, 0.2658], ["O", 0.9697, 0.56, 0.5476], ["O", 0.9942, 0.7651, 0.6274], ["O", 0.9127, 0.5076, 0.6544], ["O", 0.2229, 0.3515, 0.7987], ["Al", 0.3398, 0.7239, 0.4149], ["O", 0.0243, 0.5329, 0.761], ["O", 0.7353, 0.6238, 0.7258], ["O", 0.1567, 0.4785, 0.6704], ["O", 0.3425, 0.6416, 0.2247], ["O", 0.9347, 0.2528, 0.7935], ["O", 0.7155, 0.5443, 0.5882], ["O", 0.7935, 0.0865, 0.3166], ["O", 0.8634, 0.0166, 0.5362], ["O", 0.9994, 0.7836, 0.8012], ["O", 0.3423, 0.8289, 0.2881], ["Al", 0.9463, 0.8936, 0.8392], ["O", 0.5648, 0.4077, 0.3183], ["Y", 0.9818, 0.6876, 0.7171], ["O", 0.2807, 0.7665, 0.4877], ["O", 0.5063, 0.9843, 0.7299], ["O", 0.8488, 0.4183, 0.4568], ["O", 0.4993, 0.0452, 0.4493], ["O", 0.9432, 0.8941, 0.7048], ["Y", 0.595, 0.6624, 0.7972], ["Al", 0.9106, 0.3755, 0.521], ["O", 0.3936, 0.6718, 0.6917], ["O", 0.5836, 0.9433, 0.53], ["Al", 0.1063, 0.6339, 0.4987], ["O", 0.6017, 0.8228, 0.2648], ["Y", 0.6396, 0.1844, 0.6787], ["Al", 0.3986, 0.3002, 0.2795], ["Al", 0.6964, 0.891, 0.5041], ["Al", 0.4367, 0.7371, 0.292], ["O", 0.7706, 0.5294, 0.3776], ["Al", 0.8962, 0.904, 0.3991], ["Al", 0.185, 0.1603, 0.3783], ["O", 0.2463, 0.3571, 0.6137], ["Al", 0.9176, 0.183, 0.3817], ["O", 0.0083, 0.0631, 0.8095], ["O", 0.7589, 0.9001, 0.4404], ["Al", 0.7523, 0.4799, 0.311], ["O", 0.8815, 0.2659, 0.6972], ["Al", 0.1735, 0.379, 0.4664], ["O", 0.4715, 0.7713, 0.3627], ["Al", 0.0616, 0.2378, 0.8323], ["O", 0.0782, 0.2822, 0.8962], ["O", 0.0311, 0.6959, 0.4514], ["O", 0.1521, 0.8764, 0.2945], ["Al", 0.6924, 0.2446, 0.4486], ["Y", 0.939, 0.0966, 0.7328], ["Al", 0.6933, 0.167, 0.3293], ["Al", 0.9829, 0.3949, 0.6475], ["O", 0.2492, 0.5369, 0.4169], ["Al", 0.6095, 0.7707, 0.3971], ["Al", 0.8854, 0.3579, 0.7582], ["Al", 0.8657, 0.1173, 0.5924], ["Al", 0.0052, 0.0887, 0.4878], ["O", 0.2096, 0.8426, 0.7367], ["Al", 0.343, 0.0888, 0.5994], ["O", 0.0243, 0.9083, 0.8986], ["O", 0.9427, 0.3053, 0.5857], ["Al", 0.441, 0.1064, 0.3982], ["O", 0.3976, 0.0665, 0.66], ["O", 0.2594, 0.0523, 0.3957], ["O", 0.7484, 0.8181, 0.3527], ["Al", 0.6181, 0.1064, 0.5642], ["Y", 0.2272, 0.5401, 0.756], ["O", 0.91, 0.9205, 0.267], ["O", 0.3761, 0.3983, 0.2324], ["O", 0.38, 0.1431, 0.2591], ["H", 0.412, 0.6752, 0.1974], ["H", 0.0419, 0.2662, 0.2495], ["H", 0.802, 0.6594, 0.2473], ["H", 0.1486, 0.6167, 0.235], ["H", 0.092, 0.9976, 0.9126], ["H", 0.0, 0.2452, 0.9196], ["H", 0.0103, 0.7267, 0.8273], ["H", 0.1739, 0.8524, 0.7707]]}, "structure_after_r2scan": {"lattice_angstrom": [[11.0, 0.0, 0.0], [-5.5, 9.526, 0.0], [0.0, 0.0, 25.678]], "sites_fractional": [["Mo", 0.191, 0.6256, 0.0669], ["S", 0.8576, 0.2919, 0.0063], ["S", 0.8571, 0.2914, 0.1281], ["Mo", 0.3576, 0.9598, 0.0663], ["S", 0.0239, 0.6253, 0.0063], ["S", 0.0245, 0.6253, 0.128], ["Mo", 0.1907, 0.125, 0.0668], ["S", 0.8567, 0.7914, 0.0066], ["S", 0.8575, 0.7913, 0.1286], ["Mo", 0.3575, 0.4576, 0.0667], ["S", 0.0223, 0.1235, 0.0069], ["S", 0.0245, 0.1251, 0.1283], ["Mo", 0.5241, 0.7923, 0.0667], ["S", 0.1907, 0.4585, 0.0063], ["S", 0.1912, 0.4578, 0.1273], ["Mo", 0.524, 0.2917, 0.0667], ["S", 0.19, 0.9582, 0.0061], ["S", 0.1913, 0.9592, 0.1278], ["Mo", 0.6913, 0.6253, 0.0674], ["S", 0.3572, 0.2914, 0.0056], ["S", 0.3574, 0.2905, 0.1272], ["Mo", 0.8566, 0.9575, 0.0677], ["S", 0.5248, 0.6252, 0.0062], ["S", 0.5239, 0.6248, 0.1274], ["Mo", 0.6907, 0.125, 0.067], ["S", 0.3573, 0.792, 0.0058], ["S", 0.3574, 0.7951, 0.1267], ["Mo", 0.8577, 0.4584, 0.0672], ["S", 0.525, 0.1258, 0.0057], ["S", 0.5238, 0.1253, 0.1277], ["Mo", 0.0238, 0.7919, 0.0672], ["S", 0.6916, 0.4593, 0.0064], ["S", 0.6904, 0.4577, 0.1281], ["Mo", 0.0239, 0.2914, 0.0672], ["S", 0.6914, 0.9585, 0.0063], ["S", 0.6898, 0.9582, 0.1282], ["O", 0.4065, 0.2787, 0.5758], ["Al", 0.7534, 0.7861, 0.6967], ["Al", 0.9702, 0.8388, 0.2995], ["Al", 0.3228, 0.5413, 0.6441], ["O", 0.6354, 0.7211, 0.5241], ["O", 0.4986, 0.0936, 0.3366], ["O", 0.1459, 0.2309, 0.5192], ["Al", 0.993, 0.4389, 0.3025], ["O", 0.4884, 0.7626, 0.4552], ["O", 0.0203, 0.9632, 0.4552], ["Al", 0.1533, 0.2032, 0.645], ["O", 0.7507, 0.2016, 0.3943], ["O", 0.5566, 0.5854, 0.419], ["Al", 0.3074, 0.2827, 0.7629], ["O", 0.793, 0.3535, 0.3001], ["Al", 0.4905, 0.8261, 0.7326], ["Al", 0.1637, 0.7354, 0.3189], ["Al", 0.266, 0.4717, 0.2474], ["O", 0.2638, 0.2844, 0.3269], ["O", 0.7623, 0.7985, 0.8384], ["Al", 0.1166, 0.8708, 0.4151], ["O", 0.4176, 0.718, 0.7895], ["Al", 0.4241, 0.9327, 0.5015], ["Al", 0.3519, 0.0206, 0.7253], ["Al", 0.3415, 0.9966, 0.2889], ["O", 0.3426, 0.1457, 0.7629], ["O", 0.7675, 0.8137, 0.6281], ["O", 0.7184, 0.3601, 0.7516], ["Al", 0.6213, 0.4431, 0.733], ["O", 0.2364, 0.8096, 0.3856], ["O", 0.1594, 0.0581, 0.6153], ["O", 0.6326, 0.2641, 0.5991], ["O", 0.4115, 0.0322, 0.5545], ["O", 0.4787, 0.58, 0.6129], ["O", 0.9643, 0.0974, 0.6393], ["Al", 0.9159, 0.56, 0.4088], ["O", 0.172, 0.2299, 0.7115], ["Al", 0.2976, 0.3433, 0.5525], ["O", 0.3009, 0.5496, 0.3112], ["O", 0.6655, 0.8511, 0.7331], ["O", 0.9742, 0.2217, 0.4508], ["O", 0.3487, 0.4769, 0.5069], ["O", 0.2319, 0.3163, 0.4174], ["O", 0.993, 0.0825, 0.3713], ["O", 0.0132, 0.5774, 0.351], ["Al", 0.5824, 0.4543, 0.3886], ["Al", 0.4928, 0.6152, 0.4793], ["O", 0.0371, 0.3474, 0.3502], ["O", 0.5584, 0.3651, 0.6742], ["O", 0.4811, 0.4406, 0.7676], ["Al", 0.8889, 0.6041, 0.6003], ["O", 0.0875, 0.4728, 0.5004], ["O", 0.072, 0.3723, 0.2489], ["Al", 0.573, 0.3808, 0.6076], ["Al", 0.2268, 0.4262, 0.3629], ["O", 0.694, 0.0761, 0.6181], ["Al", 0.6447, 0.675, 0.5886], ["O", 0.7308, 0.2254, 0.5135], ["O", 0.551, 0.2944, 0.419], ["Al", 0.758, 0.924, 0.2936], ["O", 0.9768, 0.826, 0.3697], ["O", 0.8409, 0.6508, 0.2765], ["Al", 0.9732, 0.9239, 0.6349], ["O", 0.0843, 0.604, 0.2652], ["O", 0.9612, 0.5669, 0.5471], ["O", 0.9853, 0.7712, 0.6275], ["O", 0.9031, 0.513, 0.6541], ["O", 0.2197, 0.359, 0.7997], ["Al", 0.3339, 0.7299, 0.4139], ["O", 0.0187, 0.5416, 0.7595], ["O", 0.7329, 0.6317, 0.7265], ["O", 0.1497, 0.4899, 0.6693], ["O", 0.3446, 0.6465, 0.2239], ["O", 0.9349, 0.2649, 0.7932], ["O", 0.7073, 0.5522, 0.5881], ["O", 0.7863, 0.0922, 0.3165], ["O", 0.8572, 0.0247, 0.5365], ["O", 0.9981, 0.7939, 0.8015], ["O", 0.3368, 0.8337, 0.2873], ["Al", 0.9429, 0.9022, 0.8394], ["O", 0.5572, 0.4138, 0.318], ["Y", 0.9754, 0.6949, 0.7168], ["O", 0.2727, 0.7748, 0.4886], ["O", 0.4997, 0.99, 0.7299], ["O", 0.8443, 0.4249, 0.456], ["O", 0.4939, 0.0538, 0.4497], ["O", 0.9374, 0.9025, 0.7051], ["Y", 0.5852, 0.6681, 0.8007], ["Al", 0.9048, 0.3824, 0.5206], ["O", 0.3883, 0.676, 0.6925], ["O", 0.5776, 0.9516, 0.5301], ["Al", 0.0989, 0.641, 0.4986], ["O", 0.5971, 0.8263, 0.2648], ["Y", 0.6333, 0.1921, 0.6788], ["Al", 0.3908, 0.3042, 0.279], ["Al", 0.6907, 0.8997, 0.5044], ["Al", 0.4312, 0.7417, 0.2912], ["O", 0.7642, 0.5357, 0.3769], ["Al", 0.8905, 0.911, 0.3994], ["Al", 0.1788, 0.1666, 0.3787], ["O", 0.2385, 0.3641, 0.614], ["Al", 0.9111, 0.1901, 0.3822], ["O", 0.0028, 0.0702, 0.809], ["O", 0.7523, 0.9071, 0.4406], ["Al", 0.7447, 0.4859, 0.3102], ["O", 0.8758, 0.2734, 0.6972], ["Al", 0.1668, 0.3864, 0.4666], ["O", 0.465, 0.7749, 0.362], ["Al", 0.0578, 0.2445, 0.8327], ["O", 0.0733, 0.2846, 0.8969], ["O", 0.0242, 0.7024, 0.4508], ["O", 0.1468, 0.8821, 0.2946], ["Al", 0.6863, 0.2515, 0.4486], ["Y", 0.9335, 0.1046, 0.7332], ["Al", 0.6869, 0.1728, 0.3292], ["Al", 0.9754, 0.4025, 0.6472], ["O", 0.2417, 0.5431, 0.4166], ["Al", 0.6038, 0.7782, 0.3969], ["Al", 0.8805, 0.3663, 0.7581], ["Al", 0.8593, 0.1246, 0.5928], ["Al", 0.9992, 0.0968, 0.488], ["O", 0.2028, 0.8514, 0.736], ["Al", 0.3368, 0.0966, 0.5996], ["O", 0.0188, 0.9218, 0.8997], ["O", 0.9363, 0.3122, 0.5857], ["Al", 0.4351, 0.1135, 0.3984], ["O", 0.3927, 0.0758, 0.6602], ["O", 0.2532, 0.0586, 0.396], ["O", 0.7436, 0.8263, 0.353], ["Al", 0.6113, 0.1146, 0.5642], ["Y", 0.22, 0.545, 0.7559], ["O", 0.9059, 0.9289, 0.2673], ["O", 0.3645, 0.3986, 0.2315], ["O", 0.3752, 0.1477, 0.259], ["H", 0.4209, 0.6769, 0.1993], ["H", 0.0329, 0.2716, 0.2481], ["H", 0.7964, 0.667, 0.2468], ["H", 0.1329, 0.6209, 0.2325], ["H", 0.1118, 0.9957, 0.9076], ["H", 0.007, 0.2273, 0.9229], ["H", 0.0081, 0.7358, 0.8274], ["H", 0.1661, 0.8601, 0.77]]}, "definitions": "The barrier for holes is the channel's valence edge less the insulator's, and that for electrons is the insulator's conduction edge less the channel's. By our own rule, the glass's valence edge passes over one filled level for every 20 anions, which in oxides usually puts it 0.2 to 0.7 eV under the highest, and with nitrogen can put it further. Its conduction edge passes over up to as many empty levels that are spread over fewer than ten atoms.", "run_times": ["r²SCAN and HSE06 on the channel in our DFT code, 2 runs (3 to 12 atoms): 8 to 30 s each on 16 vCPUs (AMD EPYC, Intel Xeon).", "melt, quench and vibrations of the glass with PET-MAD, 6 runs (120 atoms): 1,290 to 1,602 s each on 4 vCPUs (Intel Xeon).", "r²SCAN relaxation of the glass in our DFT code, 6 runs (120 atoms): 128 to 296 s each on 16 vCPUs (AMD EPYC, Intel Xeon).", "levels of the glass in our DFT code, once with HSE06 and twice with dielectric-dependent PBE0, 6 runs (120 atoms): 147 to 430 s each on 16 vCPUs (AMD EPYC, Intel Xeon).", "melt and quench of the film with PET-MAD, 16 runs (142 atoms): 984 to 2,576 s each on 4 vCPUs (AMD EPYC, Intel Xeon).", "relaxation of the sheet on the film with PET-MAD and D3, 16 runs (178 atoms): 460 to 798 s each on 4 vCPUs (AMD EPYC, Intel Xeon).", "r²SCAN+rVV10 relaxation of the stack in our DFT code, 16 runs (178 atoms): 43 to 178 s each on 16 vCPUs (AMD EPYC, Intel Xeon)."]}